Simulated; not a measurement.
{"formula": "KCaHF2", "space_group": "P4/mmm", "property": "band gap", "method": {"name": "HSE06, without phonons or spin–orbit coupling, but for the values that name the coupling", "program": "dft"}, "values": {"band_gap_eV": 5.66, "gap_type": "indirect", "valence_top_at": "R", "conduction_bottom_at": "X", "least_direct_gap_eV": 6.15, "least_direct_gap_at": "R", "band_gap_with_spin_orbit_eV": 5.66}, "structure": {"cell": {"a": 4.423, "c": 4.41}, "sites": [["K", "1a", 0, 0, 0], ["Ca", "1d", 0.5, 0.5, 0.5], ["H", "1c", 0.5, 0.5, 0], ["F", "2e", 0, 0.5, 0.5]], "relaxed_in": "r²SCAN", "starting_structure": "a calculated one from the Alexandria database"}, "ground_state": {"method": "r²SCAN", "program": "dft", "energy_above_hull_meV_per_atom": 40, "band_gap_eV": 4.99, "magnetic_order": "none"}, "notes_on_the_results": {"notes": ["Spin–orbit coupling doesn't change the gap in r²SCAN on this structure, and so is taken not to change HSE06's."], "on_the_method": {"known_error": "In our tests on ten ionic halides to which it gave 4 to 6 eV, HSE06 was 1.1 to 2.6 eV narrower than the measured band gap."}}, "run_times": {"this_property": ["HSE06 single point with band energies (5 atoms, 54 k-points, bands at 3 k-points): 11 s on 16 vCPUs (Intel Xeon).", "r²SCAN+SOC single point with band energies (5 atoms, 5×5×5 k-mesh, with a search for the band edges over many further k-points): 5 s on 16 vCPUs (Intel Xeon).", "Together these used 4.3 vCPU-minutes.", "Of these, the runs added for a study of the band edges with spin–orbit coupling (methods run: r²SCAN+SOC) used 80 vCPU-seconds.", "A calculation may also rest on runs that weren't added for it."]}}